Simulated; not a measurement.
{"defect": "a dangling bond on Si, backed by three O", "passivant": "Al in place of the Si", "place": "3.6 Å into the amorphous SiO₂ from interface 2, strained Si₀.₇₅Ge₀.₂₅(001) under SiO₂", "stack": "SiO₂ on strained Si₀.₇₅Ge₀.₂₅(001)", "series": ["one dangling bond's passivants (at H113, a dangling bond on Si, backed by three O) in a stack of SiO₂ on strained Si₀.₇₅Ge₀.₂₅(001), by the passivant", "Al in place of the Si on the dangling bonds in a stack of SiO₂ on strained Si₀.₇₅Ge₀.₂₅(001)", "Al in place of the X (X is the site's own atom), at the dangling bond that H113 leaves in a stack of SiO₂ on Si(001) (model 3), and in stacks of the same bonding, by the channel's share of Ge"], "model": "The clean cell has 208 atoms and is 10.9 × 10.9 Å in the plane. It repeats 18 Å of Si₀.₇₅Ge₀.₂₅ and 12 Å of amorphous SiO₂, with no vacuum. In the plane the Si₀.₇₅Ge₀.₂₅ has r²SCAN's lattice constant of Si (a = 5.444 Å). The alloy is ordered, but its atoms that bond to the film's anions are all Si, and so are those that bear H. Its band edges are those of a 16-atom cell of another order, which in r²SCAN lay within 0.06 eV (about 10% of the gap) of the mean of six random 64-atom ones. The film is one small, fully bonded network of about 2.2 g/cm³, which stands in for the glass. The channel's atoms with one, two and three bonds to O number 2, 5 and 2 at interface 1, and 2, 5 and 0 at interface 2. The cell has the bonds of a model of SiO₂ on Si(001). That is one of 48 networks that were annealed by switching bonds under a model of springs, with six H atoms on chosen sorts of site. The learned potential PET-MAD relaxed the lowest, and r²SCAN chose among eight for a low energy, a clean gap, a small field in the channel and a usual density. The cell was aged until 47 anneals and pushes with PET-MAD proposed nothing that r²SCAN put 0.01 eV lower. r²SCAN then relaxed its atoms and its period. A real interface has many local structures, and this is only one. The disorder of so small a cell leaves a built-in field of about 0.5 V/nm in the film, in HSE06, which shifts its levels with depth. The alloy's order has two planes of pure Si and two of half Ge in turn, which a trend with depth will follow. The three planes beside interface 2 have no Ge.", "method": "Plane-wave PAW DFT in our DFT code, with waves that fade out about a cutoff of 510 eV and end at 561, the one k-point (¼, ¼, ¼) and 0.01 eV of Gaussian smearing. The meta-GGA r²SCAN and the screened hybrid HSE06 each relaxed all the atoms, at a fixed lattice. The learned potential PET-MAD, which knows no charge, relaxed 12 starts of the bare defect and 14 with the passivant, and proposed their forms. Rough neutral single points, and then the relaxed states' orbitals, suggested which charges could be stable with the Fermi level between about -1.6 and 2.5 eV on HSE06's scale below. No charge past ±4 was tried, nor past ±2 in a cell that differs from the clean one only by an O atom or an added H. r²SCAN relaxed the likeliest forms, and any that were built by rule, with the charge +1, 0 or −1 when bare and 0 with the passivant. HSE06 relaxed the lowest of them, and further starts. Each charge's lowest state was then solved again with a free spin and a search for lower electronic states. A charge counts only if it stays at the defect, and its periodic images are removed by this study's own solution of Komsa and Pasquarello's model for layered dielectrics. The single points are only of the charges that HSE06 holds. So small a cell can't show a shallow level. A layer's band edges are calculated apart, in the same functional on a k-mesh, and lined up by the potential at its inner atoms. They are the bulk material's, and lack a thin layer's confinement, though a monolayer's are those of the lone sheet. A crystal's have r²SCAN's shift from spin–orbit coupling, which nothing else has, and a glass's lie in the tails of its bands. No energy has vibrations or temperature.", "known_errors": "Against 10 measured activation energies of H₂'s reaction with dangling bonds and of the H's loss, with zero-point terms, HSE06 was 0.35 eV off on average (16% of their size). That missed our marks, but beat predicting no change between like cases. The others' mean misses were: HISS 0.36 eV (17%), r²SCAN 0.39 eV (18%). At the Si and Ge of a channel, its barriers counted from H₂ in the gas were on average 0.33 eV too low (21%), and its energies to free an H atom 0.48 eV too high (18%). Some of the measured barriers count from H₂ dissolved in the oxide, which could move that first error by 0.1 eV (6%) either way. Those are all in Si, SiGe, SiC or SiO₂, and no other material's, passivant's or step's energy was checked. r²SCAN's anharmonic X–H stretches were on average 2.6% from 12 measured ones, some of them on free surfaces. That failed our check, as it did no better between like cases than predicting no change. Against 10 measured levels of dangling bonds at Si and SiC under SiO₂, HSE06 was 0.58 eV off on average (28% of the gap). That failed our check, as it did no better between like cases than predicting no change. On Si its +1/0 levels were on average 0.31 eV too low (28%), and its 0/−1 levels 0.13 eV too high (12%). On SiC those of a C adatom over a second-layer C, which may not be the measured centre, were 2.01 eV too high (62%). Against 46 measured levels of main-group defects in bulk crystals, placed in the middle of such stacks' channels, HSE06 gave a value for 43, and was 0.13 eV off on average (7% of the gap). That missed our marks, but beat predicting no change between like cases. Against 24 measured levels of transition metals placed likewise, HSE06 was 0.18 eV off on average (13% of the gap). That passed our check. Against 9 measured levels in insulators, which are less surely assigned, HSE06 gave a value for 7, and was 0.54 eV off on average (8% of the insulator's calculated gap), mostly too low. That missed our marks, but beat predicting no change between like cases. Against 36 measured valence offsets at insulators, HSE06 was 0.73 eV off on average (36% of their size), mostly too low. That missed our marks, but beat predicting no change between like cases. HSE06's isotropic hyperfine couplings were a median of 22% from 9 measured ones. That missed our marks, but beat predicting no change between like cases. A 4×4 k-mesh moved r²SCAN's formation energies of seven defects by up to 0.03 eV (about 1%) in a stack on Si that is 12 Å wide, and a Si vacancy's by 0.18 eV (about 5%) in one of 11 Å. The search for forms had one round unless the method says two, and it can miss a lower one, above all in a glass. After one round, a harder search put some charge over 0.1 eV lower in r²SCAN in 18 of 70 random defects, by 0.55 eV on average (19% of those formation energies) and up to 1.3. After two, a third round did so in 8 of 50 others, by 0.47 eV on average (23% of those formation energies) and up to 1.0. A state with fewer than two unpaired electrons had our DFT code's light search for lower electronic states, and its standard one lowered none of 180 such states. In 139 defects, VASP's r²SCAN levels on the same structures differed by 0.02 eV on average (0.8% of the first layer's HSE06 gap). In 73 cases drawn at random, a wider search from another seed found a passivated form over 0.1 eV lower in r²SCAN for 21, by up to 3.44 eV (74% of its binding energy). In 69 cases, VASP's r²SCAN binding energy on the same structures differed by 0.03 eV on average (0.5%).", "notes": ["Bare: In r²SCAN the search found a lower electronic state for charge −1, whose energy is given without a relaxation of its own.", "Bare: In charge 0 the atoms ended in different forms in HSE06 and r²SCAN, so part of their difference is one of structure.", "Bare: The defect may have further levels in its own layer's wider gap, since a charge whose orbital lies in the bands of Si₀.₇₅Ge₀.₂₅ can't be kept on it here.", "Bare: At a level outside the gap of Si₀.₇₅Ge₀.₂₅, one of the two charges would in time give its carrier to those bands. It stays at the defect here, since this thin cell's gap is wider or its own atoms hold it.", "With the passivant: No other charge was run, as no form had an orbital at the defect that could take one in that range. This cell can't show a shallow level.", "With the passivant: The defect may have further levels in its own layer's wider gap, since a charge whose orbital lies in the bands of Si₀.₇₅Ge₀.₂₅ can't be kept on it here."], "conventions": "Edges, levels and orbitals count from each functional's own valence edge of Si₀.₇₅Ge₀.₂₅, where that layer comes nearest to the bare defect. A built-in field makes that edge vary with depth, which moves any energy that changes the charge. A binding energy is what it takes to remove the passivant, and a reaction energy is negative where passivation gives energy off. A solid element has its r²SCAN structure, a dense k-mesh, and no spin unless it's Cr, Mn, Fe, Co or Ni. A hybrid's energy for a metal is a doubtful zero, as the program often warned there of an unstable state, and its search lowered Co and Ni by 0.1 to 0.3 eV an atom. An energy at an edge or at mid-gap has the Fermi level there in Si₀.₇₅Ge₀.₂₅, and each defect in its lowest held charge. Atoms keep their numbers in the clean stack, added ones follow those, and z runs across the layers. Each near atom is at its periodic image nearest the defect, so a bond may cross the cell's edge. An IAO charge is an atom's charge in our DFT code's intrinsic atomic orbitals.", "band_edges_eV": {"HSE06": {"Si₀.₇₅Ge₀.₂₅": {"valence": 0.0, "conduction": 0.91}, "amorphous SiO₂": {"valence": -4.18, "conduction": 3.29}}, "HISS": {"Si₀.₇₅Ge₀.₂₅": {"valence": 0.0, "conduction": 1.17}, "amorphous SiO₂": {"valence": -4.69, "conduction": 3.85}}, "TASK": {"Si₀.₇₅Ge₀.₂₅": {"valence": 0.0, "conduction": 0.84}, "amorphous SiO₂": {"valence": -3.93, "conduction": 4.56}}, "r²SCAN": {"Si₀.₇₅Ge₀.₂₅": {"valence": 0.0, "conduction": 0.57}, "amorphous SiO₂": {"valence": -3.56, "conduction": 2.8}}, "G₀W₀ from HSE06, in the bulk crystal, on HSE06's scale, with no like correction to the defect's levels": {"known_error": "G₀W₀'s edges aren't shown to be better than the hybrids'. It has no vertex terms or vibrations, its gap of Si is 1.41 eV, or 26% over the 1.12 measured at room temperature, and a start from r²SCAN made seven crystals' gaps 6 to 15% narrower.", "Si₀.₇₅Ge₀.₂₅": {"valence": -0.55, "conduction": 0.63}}}, "reaction_energy_at_mid-gap_eV": {"exchanging atoms with fcc Al and Si": {"HSE06": -2.11, "HISS": -2.26, "r²SCAN": -2.08}}, "effect on the gap of Si₀.₇₅Ge₀.₂₅": {"bare, it is neutral across the gap; with the passivant, it is neutral across the gap": ["HSE06", "r²SCAN"], "bare, it has a deep level in the gap; with the passivant, it is neutral across the gap": ["HISS"]}, "lowest_held_charges_as_the_Fermi_level_rises_through_that_gap": {"bare": {"HSE06": ["0"], "HISS": ["+1", "0"], "TASK": ["0"], "r²SCAN": ["0"]}, "passivated": {"HSE06": ["0"], "HISS": ["0"], "r²SCAN": ["0"]}}, "charge_transition_levels_eV": {"bare": {"+1/0": {"HSE06": -0.17, "HISS": 0.01, "TASK": -0.55, "r²SCAN": -0.5}}, "passivated": "No deep level was found."}, "agreement_of_the_functionals": {"all_give_the_reaction_with_the_elements_one_sign": true, "all_give_one_effect_on_the_gap": false}, "bare_at_mid-gap_in_HSE06": [{"charge": "0", "net_spin_moment_mu_B": 1, "atoms": [{"atom": "Si112", "bonds_angstrom": {"O195": 1.62, "O199": 1.626, "O151": 1.645}, "bond_angles_degrees": [105.6, 109.5, 112.3], "iao_charge": 1.4, "iao_charge_in_the_clean_stack": 1.59}], "largest_move_of_a_host_atom_angstrom": {"within 5 Å": 0.03, "beyond": 0.02}, "hirshfeld_spins": {"Si112": 0.7}, "hyperfine_couplings_MHz": [{"atom": "Si112", "isotope": "Si-29", "isotropic": -1169.2, "principal_values": [-1281.8, -1113.0, -1112.7]}, {"atom": "O199", "isotope": "O-17", "isotropic": -85.6, "principal_values": [-107.8, -75.2, -73.7]}, {"atom": "O195", "isotope": "O-17", "isotropic": -77.5, "principal_values": [-96.7, -68.5, -67.4]}, {"atom": "O151", "isotope": "O-17", "isotropic": -61.4, "principal_values": [-86.2, -49.5, -48.4]}], "localised_orbitals": [{"eV": -1.12, "spin": "up", "filling": 1.0, "share_on_the_near_atoms": 0.53, "largest_shares": {"Si112": 0.35, "O151": 0.06}}, {"eV": -1.08, "spin": "up", "filling": 1.0, "share_on_the_near_atoms": 0.4, "largest_shares": {"Si112": 0.26, "O151": 0.04, "O199": 0.04}}], "included_correction_for_periodic_images_eV": 0.0}], "passivated_in_HSE06": [{"charge": "0", "net_spin_moment_mu_B": 0, "atoms": [{"atom": "Al209", "bonds_angstrom": {"O195": 1.666, "O199": 1.671, "O151": 1.681}, "bond_angles_degrees": [114.8, 120.1, 125.0], "iao_charge": 1.52}], "new_bonds_angstrom": {"O151–Al209": 1.68, "O195–Al209": 1.67, "O199–Al209": 1.67}, "largest_move_of_a_host_atom_angstrom": {"within 5 Å": 0.23, "beyond": 0.14}, "included_correction_for_periodic_images_eV": 0.0, "near_atoms_angstrom": {"Al209": [0.0, 0.0, 0.0], "O195": [-0.57, -0.44, -1.5], "O199": [-0.83, 1.12, 0.92], "O151": [1.48, -0.68, 0.42], "Si130": [2.73, -1.37, -0.31], "Si129": [-1.85, 1.86, 1.91], "Si121": [-1.26, -0.96, -2.83], "O160": [-0.49, -2.22, 2.52], "O164": [2.2, -2.43, -1.41], "O143": [3.58, -0.17, -1.02], "O205": [1.44, -0.6, 3.47], "O185": [-2.93, 0.79, 2.49], "O146": [-2.53, -2.94, 0.91], "O176": [-2.81, -1.27, -2.57], "Si139": [-1.3, -3.45, 1.84], "O147": [-0.61, -2.34, -3.37], "O145": [-1.11, 0.15, -3.99]}}], "run_times": ["r²SCAN relaxation in our DFT code, 8 runs (207 to 208 atoms): 37 to 282 s each on 16 vCPUs (AMD EPYC).", "search of the defect's forms with the learned potential PET-MAD, 2 runs (207 atoms): 224 to 266 s each on 16 vCPUs (AMD EPYC).", "r²SCAN single point with a search for lower states in our DFT code, 4 runs (207 to 208 atoms): 97 to 563 s each on 16 vCPUs (AMD EPYC).", "r²SCAN rough single points on the proposed forms in our DFT code, 4 runs (207 atoms): 17 to 107 s each on 16 vCPUs (AMD EPYC, AMD EPYC 9755).", "HSE06 relaxation in our DFT code, 4 runs (207 to 208 atoms): 168 to 451 s each on 16 vCPUs (AMD EPYC).", "HSE06 single point with a search for lower states in our DFT code, 2 runs (207 to 208 atoms): 30 to 34 s each on one H100.", "HSE06 relaxation in our DFT code (207 atoms): 29 s on one H200.", "HSE06 single point with a search for lower states in our DFT code, 3 runs (207 atoms): 29 to 36 s each on one H200.", "HISS single point with a search for lower states in our DFT code, 4 runs (207 to 208 atoms): 42 to 62 s each on one H200.", "TASK single point with a search for lower states in our DFT code, 4 runs (207 to 208 atoms): 91 to 146 s each on 16 vCPUs (AMD EPYC).", "r²SCAN relaxation in our DFT code, 3 runs (207 atoms): 11 to 26 s each on one H100.", "r²SCAN single point with a search for lower states in our DFT code (207 atoms): 12 s on one H100.", "HSE06 relaxation in our DFT code (207 atoms): 15 s on one H100.", "HISS single point with a search for lower states in our DFT code (207 atoms): 45 s on one H100."]}